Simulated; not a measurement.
{"formula": "Sc2ZrAl", "space_group": "I4/mmm", "property": "plasma frequency and Fermi velocity", "method": {"name": "r²SCAN", "program": "The DFT code and BoltzTraP2 26.3.1", "known_error": "In our tests on 28 metals, its plasma frequencies missed the measured ones by 13% in the median and were mostly too high, most of all in the magnets Fe and FeSn, at 1.7 and 2.6 times the measured."}, "notes": ["BoltzTraP2 interpolated the bands from 752 irreducible k-points. The sums over the Fermi surface are at 300 K, without spin–orbit coupling. The plasma frequency is Drude's, unscreened. All electrons are taken to have one mean free path λ, which isn't calculated. Correlations that make electrons heavier are left out.", "These are the figures of the magnetic order that is given, and can change much with that order."], "caution": "The crystal's structure or ground state is in some doubt; see the notes after the results.", "structure": {"cell": {"a": 4.286, "c": 9.327}, "sites": [["Sc", "4d", 0, 0.5, 0.25], ["Zr", "2a", 0, 0, 0], ["Al", "2b", 0, 0, 0.5]], "relaxed_in": "r²SCAN", "starting_structure": "a calculated one from the Alexandria database"}, "values": {"plasma_frequency_eV": 2.37, "rms_fermi_velocity_1e5_m_per_s": 1.99, "resistivity_times_mean_free_path_1e-16_ohm_m2": 19.6, "lowest_plasma_frequency_eV": 2.05, "highest_plasma_frequency_eV": 2.9, "resistivity_times_mean_free_path_along_best_axis_1e-16_ohm_m2": 13.9, "resistivity_times_mean_free_path_along_worst_axis_1e-16_ohm_m2": 24.8}, "ground_state": {"method": "r²SCAN", "program": "dft", "energy_above_hull_meV_per_atom": 75, "magnetic_order": "antiferromagnetic"}, "notes_on_the_results": {"notes": ["The plasma frequency is 2.05 eV in the ab plane and 2.90 along c, with a root mean square of 2.37. On their own k-mesh, these sums have 1.16 states per eV and atom at the Fermi level.", "The resistivity times λ is 24.8 × 10⁻¹⁶ Ω m² in the ab plane and 13.9 along c, with a harmonic mean of 19.6.", "The remaining notes are on the crystal's structure and ground state.", "DFT often gives a metal weak moments that the real one lacks, so this one's may not be real."]}, "run_times": {"this_property": ["r²SCAN single point with band energies, 7 runs (8 atoms, 1,600 k-points, spin-polarised): from 29 s (bands at 126 k-points) to 1.9 min (bands at 752 k-points) on 16 vCPUs (Intel Xeon), summing to 6.0 min.", "BoltzTraP2, band interpolation and Boltzmann transport, 4 runs (8 atoms, 14 bands): from 4 s (56 irreducible k-points) to 9 s (752 irreducible k-points) on 4 vCPUs (AMD EPYC), summing to 24 s.", "Together these used 97 vCPU-minutes."]}}